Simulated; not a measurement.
{"formula": "BiPdSbO6", "space_group": "P312", "property": "effective masses", "method": {"name": "r²SCAN without spin–orbit coupling or phonons, as the bare bands' conductivity masses, averaged over each edge's carriers at 300 K", "program": "The DFT code and BoltzTraP2 26.3.1", "known_error": "Without spin–orbit coupling, masses in compounds of Tl, Pb, Bi, Po or At can be far off, and in our tests on two lead chalcogenides were about four times the measured ones or more."}, "notes": ["A carrier's mass is the harmonic mean over directions.", "The distance to the next band is the least at one k-point, among the states within 0.1 eV of the edge.", "Spin–orbit coupling on its heavy atoms can change the masses markedly.", "Coordinates of k are in the reciprocal axes of the conventional cell.", "The remaining notes are on the crystal's structure and ground state.", "In our tests on compounds of Rh, Ir, Pd, Pt or Au with oxygen or a halogen, the gap in r²SCAN was typically 30 to 50% narrower than HSE06's, which may itself be too wide.", "With spin–orbit coupling a gap in r²SCAN is usually too narrow, so it needn't be nearer the real one than the gap without."], "caution": "Some of these results are doubtful; see the notes after them.", "values": {"electron_mass_mₑ": 0.64, "electron_masses_by_direction_mₑ": {"in the ab plane": 0.62, "along c": 0.68}, "electron_density_of_states_mass_mₑ": 0.98, "effective_density_of_conduction_states_at_300_K_per_cm3": 2.4e+19, "conduction_bottom_at": "near k = (0.33, 0.33, 0.35)", "distance_to_the_next_conduction_band_eV": 1.1, "hole_mass_mₑ": 2.3, "hole_masses_by_direction_mₑ": {"in the ab plane": 3.7, "along c": 1.3}, "hole_density_of_states_mass_mₑ": 6.4, "effective_density_of_valence_states_at_300_K_per_cm3": 4.1e+20, "valence_top_at": "near k = (0.65, −0.31, 0.08)", "distance_to_the_next_valence_band_eV": 0.34}, "structure": {"cell": {"a": 5.238, "c": 4.995}, "sites": [["Bi", "1a", 0, 0, 0], ["Pd", "1d", "1/3", "2/3", 0.5], ["Sb", "1f", "2/3", "1/3", 0.5], ["O", "6l", -0.001, 0.364, 0.2809]], "relaxed_in": "r²SCAN", "starting_structure": "a calculated one, made by putting other elements into a structure from the Materials Project or the Crystallography Open Database and relaxing it with the learned potential PET-OMat"}, "ground_state": {"method": "r²SCAN", "program": "dft", "energy_above_hull_meV_per_atom": 0, "magnetic_order": "none"}, "notes_on_the_results": {"notes": ["HSE06 puts the valence top at A, so the holes' masses may differ from these."]}, "run_times": {"this_property": ["r²SCAN single point with band energies, 3 runs (9 atoms, 96 k-points): from 7 s (bands at 2 k-points) to 22 s (bands at 146 k-points) on 4 vCPUs (AMD EPYC), summing to 44 s.", "r²SCAN single point with band energies, 3 runs (9 atoms, 96 k-points): from 11 s (bands at 266 k-points) to 13 s (bands at 320 k-points) on 16 vCPUs (AMD EPYC), summing to 36 s.", "BoltzTraP2, band interpolation and Boltzmann transport (9 atoms, 3 bands, 442 irreducible k-points): 11 s on 4 vCPUs (AMD EPYC).", "Together these used 13 vCPU-minutes."]}}